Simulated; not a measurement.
{"formula": "MgBe2P2", "space_group": "P-3m1", "property": "effective masses", "method": {"name": "r²SCAN without spin–orbit coupling or phonons, as the bare bands' conductivity masses, averaged over each edge's carriers at 300 K", "program": "The DFT code and BoltzTraP2 26.3.1", "known_error": "In our tests against HSE06 with spin–orbit coupling, r²SCAN's mean masses were 8% off for the electrons of 12 semiconductors and 13% off for the holes of nine, which were mostly too light."}, "notes": ["A carrier's mass is the harmonic mean over directions.", "The distance to the next band is the least at one k-point, among the states within 0.1 eV of the edge."], "structure": {"cell": {"a": 3.645, "c": 6.203}, "sites": [["Mg", "1a", 0, 0, 0], ["Be", "2d", "1/3", "2/3", 0.3738], ["P", "2d", "1/3", "2/3", 0.7329]], "relaxed_in": "r²SCAN", "starting_structure": "a calculated one from the Materials Project"}, "values": {"electron_mass_mₑ": 0.33, "electron_masses_by_direction_mₑ": {"in the ab plane": 0.39, "along c": 0.25}, "electron_density_of_states_mass_mₑ": 0.53, "effective_density_of_conduction_states_at_300_K_per_cm3": 9.7e+18, "conduction_bottom_at": "K", "distance_to_the_next_conduction_band_eV": 4.53, "hole_mass_mₑ": 0.64, "hole_masses_by_direction_mₑ": {"in the ab plane": 0.51, "along c": 1.4}, "hole_density_of_states_mass_mₑ": 1.1, "effective_density_of_valence_states_at_300_K_per_cm3": 3e+19, "valence_top_at": "Γ", "distance_to_the_next_valence_band_eV": 0.0}, "ground_state": {"method": "r²SCAN", "program": "dft", "energy_above_hull_meV_per_atom": 0, "magnetic_order": "none"}, "notes_on_the_results": {"notes": ["Two bands meet at the valence top.", "The remaining notes are on the crystal's structure and ground state.", "At its size, the gap in r²SCAN is typically 20 to 40% too narrow, by our tests, and can be under half the real one."]}, "run_times": {"this_property": ["r²SCAN single point with band energies, 5 runs (5 atoms, 196 k-points): from 5 s (bands at 94 k-points) to 8 s (bands at 219 k-points) on 4 vCPUs (AMD EPYC), summing to 32 s.", "BoltzTraP2, band interpolation and Boltzmann transport (5 atoms, 4 bands, 462 irreducible k-points): 13 s on 4 vCPUs (AMD EPYC).", "Together these used 3.0 vCPU-minutes."]}}